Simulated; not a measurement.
{"formula": "Cs2RbTiF6", "space_group": "P-1", "property": "magnetic ground state among collinear orders", "method": {"name": "r²SCAN+U (U = 1.4 eV on Ti)", "program": "dft", "known_error": "On oxides and halides with a U in our tests, it told rightly whether a magnet has a net moment or is an antiferromagnet in 158 of 184, missed measured ordered moments by 0.3 μB on average, and gave an order to 10 of 11 that really have none. Its competing phases and elements may have used any of our builds. Put on one zero, their energies agreed within 0.13 meV per atom in nine of ten, but about one magnetic run in fifty ended in another state."}, "notes": ["The moments are spins alone, and a site's is that within a sphere whose radius is about 0.4 of its atom's shortest bond.", "In our tests on five chlorides and bromides, the gap in r²SCAN with a U was up to 1.5 eV too narrow. We have tested no fluoride, whose gap may be several eV too narrow.", "A U can give moments to a compound with one d electron that really has none, as it does the metal SrVO₃, and VO₂, whose ions really pair.", "With a U, an order of the d orbitals can distort a crystal far more than it really does."], "caution": "Some of these results are doubtful; see the notes after them.", "values": {"magnetic_order": "ferromagnetic", "kind_of_order_is_decided_in_this_method": false, "net_moment_μB_per_formula_unit": 1.0, "magnetisation_T": 0.058, "site_moments_μB": {"Ti": 0.71}, "list_of_orders": [{"order": "spins opposed in all of the Ti–Ti pairs at 6.51 Å, 1/3 at 6.57 Å and all at 6.63 Å", "energy_meV_per_magnetic_atom": -0.1}, {"order": "spins opposed in none of the Ti–Ti pairs at 6.51 Å, 2/3 at 6.57 Å and all at 6.63 Å", "energy_meV_per_magnetic_atom": -0.1}, {"order": "spins opposed in all of the Ti–Ti pairs at 6.51 Å, 1/3 at 6.57 Å and none at 6.63 Å", "energy_meV_per_magnetic_atom": 0.0}, {"order": "spins opposed in none of the Ti–Ti pairs at 6.51 Å, 2/3 at 6.57 Å and none at 6.63 Å", "energy_meV_per_magnetic_atom": 0.0}, {"order": "parallel spins", "energy_meV_per_magnetic_atom": 0}]}, "structure": {"cell": {"a": 6.514, "b": 6.561, "c": 6.57, "alpha": 91.19, "beta": 119.48, "gamma": 119.02}, "sites": [["Cs", "2i", 0.499, 0.7471, 0.2503], ["Rb", "1a", 0, 0, 0], ["Ti", "1g", 0, 0.5, 0.5], ["F", "2i", 0.0083, 0.2976, 0.7261], ["F", "2i", 0.0503, 0.7414, 0.7269], ["F", "2i", 0.428, 0.6923, 0.6877]], "relaxed_in": "r²SCAN+U (U = 1.4 eV on Ti)", "starting_structure": "a calculated one from the Open Quantum Materials Database"}, "ground_state": {"method": "r²SCAN+U", "program": "dft", "energy_above_hull_meV_per_atom": 0}, "notes_on_the_results": {"notes": ["By their coarse meshes of k-points, the list's energies can be several meV off.", "The lowest orders that were compared lie within 1 meV per magnetic atom of each other, so in this method the crystal would order only below about 10 K, if at all, unless other pairs of spins couple more strongly.", "The crystal's relaxation began in space group I4/m with 10 atoms in the primitive cell, and didn't keep that symmetry.", "The magnetic order is undecided, since the lowest states are too close to rank with confidence. One of them has opposed spins and no net moment, and the values are for another.", "No state is clearly lower than this one, of those found from nine collinear starts. The list's distances and energies, per Ti, are from rougher runs with fewer k-points, on the structure relaxed from parallel spins. With the full k-points, and relaxed only where that promised a gain, the best other state lies 0.1 meV per Ti lower. That is so slight that parallel spins are shown by convention. The list leaves out further states, from 0.0 up.", "The electrons with a U may settle in several states, and this is the lowest that a search found in this cell. The orbitals with a U have less symmetry than the starting structure, and the atoms were free to follow."]}}